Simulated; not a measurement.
{"formula": "Ag2CuAl", "space_group": "P4mm", "property": "orbital make-up of the electronic states", "method": {"name": "r²SCAN, with Löwdin's projections of the states", "program": "our DFT code", "known_error": "In our tests on 61 crystals, our DFT code and VASP agreed within 0.05 eV on a centre and 1 point on a share nine times in ten, but another choice of orbitals often changes a share by 10 to 60% of itself, and typically moves a centre by 0.1 eV, or by 0.3 for an early metal's d and 0.7 for a metal's p."}, "notes": ["Our DFT code projects the states on free atoms' orbitals, made orthogonal by Löwdin's method, and our own script averages over energy, so counts and shares are approximate.", "A shell's centre is the mean energy of the middle 80% of its filled states, over all its element's atoms, and its marks are the means around their 10% and 90% points. Its count includes its share of the bonds, so a formally empty shell has one too.", "Energies are from the Fermi level, and states are counted down to −12 eV, or −17 for Al 3p. A shell may have gaps between its marks, so its centre is a mean and needn't be a level. Weight in a distant band can pull a mark far out, and the centre too.", "Densities of states are of both spins, and are converged to about 5%, except beside narrow peaks and in dips. Those at the Fermi level are averaged over about 0.1 eV, so beside a steep edge they take in its tail."], "caution": "Some of these results are doubtful; see the notes after them.", "values": {"filled_shells": {"Ag 4d": {"electrons_per_atom": 9.8, "centre_eV": -5.21, "lower_mark_eV": -6.5, "upper_mark_eV": -3.6}, "Cu 3d": {"electrons_per_atom": 9.8, "centre_eV": -3.55, "lower_mark_eV": -5.0, "upper_mark_eV": -2.7}, "Al 3p": {"electrons_per_atom": 2.7, "centre_eV": -4.18, "lower_mark_eV": -8.0, "upper_mark_eV": -0.8}}, "states_at_the_fermi_level_per_eV_per_atom": 0.24, "mean_states_per_eV_per_atom_in_ranges_from_the_fermi_level": {"−1.5 to 0 eV": 0.28, "−0.3 to 0 eV": 0.25, "0 to 0.3 eV": 0.23, "0 to 1.5 eV": 0.23}, "shares_at_the_fermi_level_percent": {"Al 3p": 33, "Ag 4d": 10, "Cu 3d": 8, "the rest": 49}, "states_at_the_fermi_level_per_eV_per_atom_of_its_element": {"Ag 4d": 0.046, "Cu 3d": 0.08, "Al 3p": 0.31}}, "structure": {"cell": {"a": 2.992, "c": 6.763}, "sites": [["Ag", "1a", 0, 0, 0], ["Ag", "1b", 0.5, 0.5, 0.2943], ["Cu", "1a", 0, 0, 0.5421], ["Al", "1b", 0.5, 0.5, 0.7403]], "relaxed_in": "r²SCAN", "starting_structure": "a calculated one from the Alexandria database"}, "ground_state": {"method": "r²SCAN", "program": "our DFT code", "energy_above_hull_meV_per_atom": 69, "magnetic_order": "none"}, "notes_on_the_results": {"notes": ["Within 1.5 eV of the Fermi level the density of states, per eV and atom and averaged over about 0.1 eV, is highest (0.31) at −1.10 eV. Within 1.5 eV of the Fermi level it is lowest (0.22) at +0.60 eV.", "The rest of the states lies in shells that aren't named, such as most elements' outer s, or in no orbital, as between the atoms. At the Fermi level it is so large that the named shells are a poor description. Most metals' empty p shells aren't projected on, so their neighbours' counts and shares take in part of that weight."]}, "run_times": {"this_property": ["Our DFT code, r²SCAN single point with density of states (4 atoms, 864 k-points, 4,840-point k-mesh for the density of states): 22 s on 4 vCPUs (AMD EPYC)."]}}